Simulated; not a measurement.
{"formula": "BaGa2Ge2O8", "space_group": "P2_1/c", "property": "point defect", "of": {"defect": "Ga on Ge's site", "site": ["Ge", "4e", 0.0628, 0.0835, 0.7355]}, "method": {"name": "HSE06 supercell at one k-point, with the atoms held where r²SCAN left them after a search in PBEsol, and corrected for its size", "program": "VASP 6.6.1, with our DFT code for the band gap and the permittivities, and pydefect 0.10.1 for the correction", "known_error": "This sort of defect wasn't checked systematically, but donors' levels deeper than 0.1 eV were 0.3 eV from measured ones on average, and anion vacancies' 0.5 eV; it binds localised holes less deeply than our study in r²SCAN, by up to 2 eV in the widest gaps."}, "notes": ["Only the nearest neighbours are listed, so longer bonds may be left out.", "The remaining notes are on the crystal's structure and ground state.", "The gap in r²SCAN is typically 20 to 30% too narrow, by our tests."], "caution": "Some of these results are doubtful; see the notes after them.", "values": {"host_band_gap_eV": 5.32, "stable_charges": [0, -1], "further_charges_may_be_stable": true, "transition_levels": [{"charges": "0/-1", "above_valence_band_eV": 1.41, "below_conduction_band_eV": 3.92}]}, "structure": {"cell": {"a": 8.794, "b": 9.954, "c": 9.372, "beta": 90.32}, "sites": [["Ba", "4e", 0.2499, 0.0879, 0.1087], ["Ga", "4e", 0.0712, 0.6919, 0.0615], ["Ga", "4e", 0.4328, 0.0798, 0.7288], ["Ge", "4e", 0.0628, 0.0835, 0.7355], ["Ge", "4e", 0.4386, 0.6961, 0.065], ["O", "4e", 0.006, 0.0771, 0.3027], ["O", "4e", 0.0587, 0.6336, 0.6257], ["O", "4e", 0.0629, 0.1916, 0.5898], ["O", "4e", 0.2447, 0.0879, 0.8137], ["O", "4e", 0.2609, 0.6433, 0.0065], ["O", "4e", 0.4297, 0.1906, 0.5746], ["O", "4e", 0.4411, 0.6363, 0.624], ["O", "4e", 0.4928, 0.0896, 0.2992]], "relaxed_in": "r²SCAN", "starting_structure": "a measured one from the Crystallography Open Database"}, "ground_state": {"method": "r²SCAN", "program": "our DFT code", "energy_above_hull_meV_per_atom": 0, "magnetic_order": "none"}, "notes_on_the_results": {"notes": ["Charges from +1 to −1 were calculated, in a supercell of 104 atoms whose images lie 12.8 Å apart. There, at one mean-value k-point, away from Γ, VASP relaxed ten defect structures with PBEsol, and then, with r²SCAN, the best at each charge that the defect held. A relaxation stops, often at its first step in the second functional, once it is predicted to gain under 4 meV more in the first or 8 meV in the second, and that gain is counted. One that runs out of steps may have up to 50 meV left. The size correction (after Kumagai and Oba) uses a static permittivity of 7.1 to 7.3 by axis. Of two sites it is on the one that is lowest at a charge of −1, by 0.10 eV in PBEsol. Its other charges were started only there, and on another site its levels may differ.", "VASP then ran HSE06 on two of the defect's structures and on the perfect cell, with the atoms held. Those are the states that were stable in r²SCAN or might become so, and the hybrid hasn't tested any other charge. The valence-band top is the perfect cell's highest level, moved by r²SCAN's step from its k-point to the true top, and the gap of 5.3 eV is HSE06's by our DFT code.", "As the Fermi level rises through the gap, the defect's charge goes from 0 to −1. (0/−1) lies 1.41 eV above the valence-band top and 3.92 eV below the conduction-band bottom. No positive state was found to be stable in the gap (but no starting structure put a second hole into the first one's distortion).", "Counting from the valence-band top, the study from r²SCAN's energies, in the same gap, has (0/−1) at 2.12 eV. That study's energy at a charge of 0 isn't plain r²SCAN's, whose self-interaction tends to spread a carrier. The trapped hole's energy is taken from its orbital, as calculated in the same structure without that carrier.", "At a charge of −1, it has 4 O at 1.83 to 1.86 Å, where Ge had 4 O at 1.75 Å. At a charge of 0, with one unpaired electron and 84% of the atoms' spin on one O, it has 4 O at 1.79 to 1.93 Å, where Ge had 4 O at 1.75 Å.", "With self-interaction taken out, the study in r²SCAN traps a hole 2.12 eV from the valence-band top, at a charge of 0. Methods can differ by half an eV or more on such a carrier, even on one structure.", "HSE06 often makes so wide a gap too narrow, by a few tenths of an eV or, in the widest, by over 2 eV, so levels may lie further from one edge or both than is given, and one just inside the true gap may be missed.", "The remaining notes are on the crystal's structure and ground state.", "An estimate puts this formula's other structure higher. It rests on a stored DFT result in our DFT code's r²SCAN+rVV10, shifted by a fit to the scale of our DFT code's r²SCAN. Only the shift depends on a structure that a learned potential relaxed."]}, "run_times": {"this_property": ["Our DFT code, r²SCAN single point (52 atoms, 16 k-points): 18 s on 16 vCPUs (AMD EPYC).", "Our DFT code, HSE06 single point with band energies (52 atoms, 8 k-points, bands at 1 k-point): 3.6 min on 32 vCPUs (AMD EPYC).", "Our DFT code, r²SCAN single point with band energies (52 atoms, 24 k-points, bands at 4 k-points): 23 s on 16 vCPUs (AMD EPYC).", "Our DFT code, r²SCAN DFPT Γ-point phonons, permittivity and Born charges with their ground state (52 atoms, 16 k-points, further k-points of its own for the field's response): 4.8 min on 16 vCPUs (AMD EPYC).", "pydefect, finite-size charge corrections, 20 runs: 2 to 3 s each on 4 vCPUs (AMD EPYC), summing to 49 s.", "Its runs, timed or not, include those on the perfect crystal, and the semilocal search for the defect's structures."]}}